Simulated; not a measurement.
{"material": "amorphous SiO₂/largely crystalline HfO₂ with an oxide layer of 75% Lu and 25% La", "family": "dipole layers between amorphous silica and largely crystalline hafnia", "design": {"dopant": "La", "codopant": "Lu", "share": 75}, "added_cations_1e14_per_cm2": {"La": 1.81, "Lu": 5.44}, "method": "Learned potentials made this structure. NEP89 quenched the two films, and PET-MAD relaxed them, and then, with every mass set to 25 u, melted the middle of the stack at 5000 K, held it at 3200 K for 4.5 ps, cooled it to 1400 K in 9 ps and then to 100 K, and relaxed it. r²SCAN at 500 eV (PAW, Γ point, dipole correction) then relaxed it for up to 12 steps, towards 0.12 eV/Å. Atoms tagged 0 stayed where the potentials put them, and those tagged 2 moved as one body. The undoped stacks' and crystalline oxides' values were calculated beforehand in the DFT code, with the same PAW files. A threshold shift is the vacuum step of a blank, which is the same stack with a layer of HfO₂, less this stack's.", "check_against_measurements": "This method missed its check: for six elements, differences between mean shifts were 0.32 V off, where 0.25 was allowed and predicting no change gives 0.44. That supports a large change's direction, and not its size. The other quantities are unchecked. No measured shift was compared for Lu.", "limits": "There is no silicon channel, gate metal or fixed charge, and the layer was put at the interface by hand. The potentials have no explicit long-range electrostatics. PET-MAD's energies favour large dipoles more than r²SCAN's do, so it probably exaggerates differences between layers. The slab's free faces can set its gap. The melt's height is fixed by an assumed volume for each oxide, which the added thickness mostly repeats.", "note": "This is one small glass. Its step scatters from glass to glass by 0.6 to 1.2 V, depending on the layer, so only the mean of many is a prediction. A state's shares are as the DFT code divides it among the atoms, and another division would give other shares.", "zero_of_the_shifts": "The blank only adds HfO₂ to HfO₂, which should shift nothing, yet its vacuum step lies 0.26 ± 0.05 V from that of the stack with no layer, for an unknown cause. So the zero of these shifts is unsure by about that much, and those from the blank were mostly more negative than the measured ones.", "threshold_shift_of_all_cells_V": {"mean": -0.294, "standard_error": 0.073, "cells": 128, "mean_from_the_stack_with_no_layer": -0.029}, "r2SCAN": {"vacuum_step_hafnia_less_silica_eV": -0.406, "slab_gap_eV": 4.143, "highest_filled_state_shares": {"Si": 0.0, "O": 0.96, "Hf": 0.04, "Lu": 0.0, "La": 0.0}, "lowest_empty_state_shares": {"Si": 0.03, "O": 0.58, "Hf": 0.25, "Lu": 0.11, "La": 0.03}, "threshold_shift_V": -0.99, "largest_force_left_eV_per_angstrom": 0.107, "dopants": {"La": {"effective_coordination_number": 4.3, "oxygen_bond_angstrom": 2.377, "share_of_its_oxygens_on_Si": 0.5, "share_of_its_oxygens_on_Hf": 0.4}, "Lu": {"effective_coordination_number": 5.46, "oxygen_bond_angstrom": 2.222, "share_of_its_oxygens_on_Si": 0.29, "share_of_its_oxygens_on_Hf": 0.67}}, "Si_O_Si_bridges": 44, "oxygens_on_one_Si": 8, "O_O_bonds": 0}, "structure_from_the_learned_potentials": {"cell_angstrom": [10.5, 10.5, 29.0], "elements": "Si O O Si O O O O O O O O O O Si O O O O Si O Si O Si O O O Si O O Si O Si Si O O O O O Si O O Si Si Si Si Si O O O O O O Si Si O O O Si Si Si Si O O O O O O Si Si O O O O Hf O O Hf Hf O O Hf O O O O O Hf Hf O O Hf Hf O O Hf O O O O O Hf O O O Hf Hf Hf O O Hf O O O Hf O O O O O O O O Hf O Hf Hf Hf Hf O O O O O O O O Hf Hf Hf Hf O O O O O Lu La Lu Lu O Lu Lu O La O O O O O Lu O O O", "tags": "10011111001101001000000010101101100110010001010000011001001111001111100122122122222111111222112121112121222112121222112211221121211122121222111111111111111111111111", "positions_angstrom": [[5.559, 4.78, 9.866], [6.033, 1.217, 6.412], [3.886, 8.082, 8.728], [3.228, 4.462, 11.846], [3.531, 0.532, 12.694], [1.742, 4.622, 11.239], [10.049, 0.489, 9.997], [6.408, 3.446, 9.567], [4.447, 2.524, 8.139], [1.002, 2.716, 5.376], [1.022, 1.457, 12.009], [9.234, 0.423, 12.587], [8.086, 0.843, 8.098], [1.451, 7.86, 9.831], [3.244, 1.565, 8.668], [6.092, 9.52, 7.944], [3.182, 2.96, 12.521], [9.304, 9.105, 8.147], [6.905, 5.936, 6.141], [1.547, 9.244, 5.979], [5.449, 5.414, 8.391], [9.769, 4.477, 8.608], [0.288, 3.91, 7.508], [2.596, 6.413, 6.102], [0.06, 10.402, 15.54], [10.462, 9.365, 5.7], [7.953, 9.51, 10.247], [6.982, 0.121, 7.114], [5.851, 3.483, 12.85], [4.107, 4.496, 10.481], [2.14, 1.703, 5.99], [8.094, 3.595, 11.638], [6.899, 4.561, 12.333], [4.805, 9.402, 8.915], [7.857, 9.764, 6.046], [8.979, 3.15, 9.214], [2.961, 8.132, 12.003], [8.753, 5.523, 7.918], [1.642, 5.239, 5.504], [2.672, 1.586, 11.839], [5.622, 3.816, 6.24], [9.032, 7.354, 6.083], [8.516, 5.862, 6.354], [8.113, 10.104, 13.51], [4.952, 2.414, 6.588], [10.497, 0.284, 11.544], [9.152, 8.893, 6.512], [4.192, 6.049, 6.083], [2.104, 0.169, 5.438], [2.278, 7.878, 5.397], [9.487, 4.816, 5.493], [2.868, 1.723, 10.227], [0.464, 6.906, 11.991], [5.515, 5.344, 6.755], [2.284, 7.912, 8.48], [5.361, 9.742, 10.432], [2.138, 6.531, 7.657], [2.01, 1.713, 7.626], [8.868, 10.288, 9.125], [1.51, 8.061, 11.434], [0.341, 5.33, 11.474], [7.74, 2.865, 10.215], [3.814, 0.082, 8.506], [1.738, 9.137, 7.583], [10.207, 5.255, 9.978], [0.657, 9.381, 11.832], [6.397, 5.52, 11.077], [5.211, 9.995, 15.321], [6.772, 10.359, 10.958], [0.465, 4.179, 5.918], [3.65, 2.209, 5.641], [7.481, 5.402, 13.585], [7.26, 10.223, 23.558], [2.012, 3.212, 23.576], [7.438, 8.712, 19.279], [2.012, 10.216, 23.563], [4.455, 6.709, 23.624], [1.66, 8.557, 19.48], [5.884, 3.212, 22.084], [9.699, 3.216, 23.622], [7.259, 3.219, 23.552], [0.639, 10.217, 22.092], [9.701, 6.719, 23.615], [8.444, 8.853, 17.189], [7.256, 1.361, 10.616], [8.531, 0.056, 19.219], [2.172, 3.216, 17.843], [1.641, 1.743, 16.567], [7.479, 4.743, 19.499], [2.012, 6.719, 23.574], [4.456, 3.207, 23.619], [0.641, 3.218, 22.101], [1.512, 4.775, 19.122], [7.072, 1.112, 17.356], [10.025, 4.967, 21.806], [6.696, 1.494, 19.32], [2.048, 8.464, 21.612], [2.302, 10.286, 17.073], [3.459, 8.418, 18.682], [6.0, 3.39, 19.981], [7.296, 8.466, 21.607], [9.606, 6.87, 17.306], [10.023, 8.468, 21.8], [1.049, 6.714, 19.957], [2.051, 4.969, 21.619], [8.554, 8.467, 23.189], [3.304, 1.459, 23.197], [8.781, 0.286, 16.782], [3.461, 5.353, 18.555], [7.298, 4.974, 21.603], [10.003, 1.525, 19.562], [4.455, 10.209, 23.622], [0.603, 3.19, 20.001], [9.701, 10.217, 23.615], [8.551, 1.467, 23.186], [7.295, 1.468, 21.6], [0.959, 2.644, 15.01], [6.03, 6.657, 19.906], [10.024, 1.47, 21.802], [4.768, 1.46, 21.8], [0.702, 10.291, 19.96], [4.948, 4.156, 15.524], [4.773, 4.963, 21.809], [3.304, 8.459, 23.198], [4.815, 1.571, 18.554], [4.755, 6.911, 18.413], [8.551, 4.967, 23.189], [1.246, 8.9, 15.961], [5.886, 10.213, 22.089], [8.439, 2.904, 19.406], [3.682, 1.805, 16.149], [5.287, 6.618, 16.509], [2.048, 1.472, 21.612], [4.772, 8.461, 21.806], [7.967, 0.495, 14.838], [7.261, 6.718, 23.568], [10.283, 1.474, 17.608], [0.642, 6.718, 22.097], [5.89, 6.713, 22.094], [3.307, 4.96, 23.202], [6.866, 4.797, 15.735], [8.133, 6.428, 15.893], [0.59, 8.236, 17.785], [6.546, 4.599, 17.749], [0.097, 7.247, 15.441], [2.825, 8.179, 14.95], [9.29, 6.666, 13.881], [5.039, 1.959, 14.291], [4.147, 9.07, 13.471], [6.562, 8.25, 15.713], [7.998, 3.296, 15.401], [4.338, 3.418, 17.632], [3.96, 6.267, 14.81], [6.711, 10.242, 12.59], [9.609, 2.727, 13.897], [8.383, 6.751, 18.973], [5.431, 7.508, 14.05], [5.978, 8.645, 17.886], [3.529, 5.469, 13.002], [6.108, 10.138, 19.996], [4.45, 10.387, 17.324], [0.096, 5.258, 17.846], [10.083, 4.822, 12.81], [8.298, 8.559, 13.844]]}, "structure_after_r2SCAN": {"cell_angstrom": [10.5, 10.5, 29.0], "elements": "Si O O Si O O O O O O O O O O Si O O O O Si O Si O Si O O O Si O O Si O Si Si O O O O O Si O O Si Si Si Si Si O O O O O O Si Si O O O Si Si Si Si O O O O O O Si Si O O O O Hf O O Hf Hf O O Hf O O O O O Hf Hf O O Hf Hf O O Hf O O O O O Hf O O O Hf Hf Hf O O Hf O O O Hf O O O O O O O O Hf O Hf Hf Hf Hf O O O O O O O O Hf Hf Hf Hf O O O O O Lu La Lu Lu O Lu Lu O La O O O O O Lu O O O", "tags": "10011111001101001000000010101101100110010001010000011001001111001111100122122122222111111222112121112121222112121222112211221121211122121222111111111111111111111111", "positions_angstrom": [[5.61, 4.801, 9.854], [6.033, 1.217, 6.412], [3.886, 8.082, 8.728], [3.26, 4.549, 11.816], [3.58, 0.63, 12.664], [1.796, 4.716, 11.145], [10.101, 0.504, 9.938], [6.449, 3.469, 9.53], [4.447, 2.524, 8.139], [1.002, 2.716, 5.376], [1.052, 1.516, 11.978], [9.236, 0.535, 12.468], [8.086, 0.843, 8.098], [1.413, 7.893, 9.801], [3.244, 1.565, 8.668], [6.092, 9.52, 7.944], [3.196, 3.058, 12.49], [9.304, 9.105, 8.147], [6.905, 5.936, 6.141], [1.547, 9.244, 5.979], [5.449, 5.414, 8.391], [9.769, 4.477, 8.608], [0.288, 3.91, 7.508], [2.596, 6.413, 6.102], [0.028, 10.632, 15.267], [10.462, 9.365, 5.7], [7.978, 9.537, 10.25], [6.982, 0.121, 7.114], [5.882, 3.625, 12.764], [4.171, 4.533, 10.48], [2.14, 1.703, 5.99], [8.142, 3.616, 11.607], [6.979, 4.651, 12.256], [4.805, 9.402, 8.915], [7.857, 9.764, 6.046], [9.01, 3.135, 9.196], [3.0, 8.245, 11.884], [8.753, 5.523, 7.918], [1.642, 5.239, 5.504], [2.705, 1.676, 11.83], [5.622, 3.816, 6.24], [9.032, 7.354, 6.083], [8.516, 5.862, 6.354], [8.134, 10.254, 13.429], [4.952, 2.414, 6.588], [10.533, 0.345, 11.495], [9.152, 8.893, 6.512], [4.192, 6.049, 6.083], [2.104, 0.169, 5.438], [2.278, 7.878, 5.397], [9.487, 4.816, 5.493], [2.88, 1.759, 10.215], [0.5, 6.962, 11.952], [5.515, 5.344, 6.755], [2.284, 7.912, 8.48], [5.369, 9.749, 10.424], [2.138, 6.531, 7.657], [2.01, 1.713, 7.626], [8.888, 10.301, 9.115], [1.527, 8.129, 11.394], [0.386, 5.38, 11.428], [7.764, 2.881, 10.196], [3.814, 0.082, 8.506], [1.738, 9.137, 7.583], [10.205, 5.278, 9.958], [0.659, 9.433, 11.823], [6.498, 5.588, 10.981], [5.268, 10.131, 15.181], [6.778, 10.388, 10.919], [0.465, 4.179, 5.918], [3.65, 2.209, 5.641], [7.561, 5.555, 13.453], [7.4, 10.54, 23.322], [2.152, 3.529, 23.339], [7.555, 8.973, 19.071], [2.152, 10.533, 23.327], [4.595, 7.026, 23.388], [1.749, 8.884, 19.245], [6.024, 3.529, 21.848], [9.839, 3.533, 23.385], [7.399, 3.536, 23.315], [0.779, 10.534, 21.855], [9.841, 7.036, 23.379], [8.53, 9.091, 17.015], [7.24, 1.387, 10.562], [8.666, 0.358, 18.958], [2.359, 3.543, 17.681], [1.834, 2.058, 16.448], [7.65, 5.036, 19.284], [2.152, 7.036, 23.338], [4.595, 3.524, 23.383], [0.781, 3.535, 21.864], [1.664, 5.098, 18.942], [7.148, 1.402, 17.147], [10.164, 5.284, 21.57], [6.821, 1.783, 19.113], [2.188, 8.781, 21.375], [2.364, 10.558, 16.823], [3.562, 8.778, 18.493], [6.112, 3.706, 19.737], [7.436, 8.783, 21.37], [9.74, 7.136, 17.112], [10.162, 8.785, 21.564], [1.154, 7.036, 19.726], [2.191, 5.286, 21.382], [8.694, 8.784, 22.952], [3.444, 1.776, 22.96], [8.869, 0.533, 16.638], [3.596, 5.669, 18.415], [7.438, 5.291, 21.366], [10.129, 1.843, 19.33], [4.595, 10.526, 23.386], [0.732, 3.502, 19.768], [9.841, 10.534, 23.378], [8.691, 1.784, 22.949], [7.435, 1.784, 21.364], [1.203, 2.874, 14.849], [6.181, 7.0, 19.691], [10.163, 1.787, 21.565], [4.908, 1.777, 21.564], [0.82, 10.61, 19.723], [5.09, 4.358, 15.411], [4.913, 5.28, 21.573], [3.444, 8.776, 22.961], [4.913, 1.81, 18.444], [4.84, 7.246, 18.269], [8.691, 5.284, 22.952], [1.296, 9.185, 15.707], [6.025, 10.53, 21.853], [8.575, 3.206, 19.194], [3.874, 2.042, 16.073], [5.367, 6.837, 16.414], [2.188, 1.789, 21.376], [4.911, 8.778, 21.57], [7.953, 0.707, 14.7], [7.401, 7.035, 23.332], [10.419, 1.758, 17.372], [0.782, 7.034, 21.861], [6.03, 7.03, 21.858], [3.447, 5.277, 22.966], [7.013, 4.966, 15.554], [8.249, 6.617, 15.742], [0.693, 8.544, 17.55], [6.737, 4.825, 17.549], [0.173, 7.509, 15.244], [2.893, 8.344, 14.811], [9.361, 6.823, 13.747], [5.215, 2.044, 14.24], [4.253, 9.163, 13.333], [6.64, 8.421, 15.574], [8.145, 3.463, 15.248], [4.538, 3.701, 17.548], [4.016, 6.374, 14.753], [6.705, 10.323, 12.547], [9.783, 2.767, 13.837], [8.541, 7.005, 18.789], [5.499, 7.579, 13.939], [6.083, 8.913, 17.704], [3.519, 5.6, 12.939], [6.259, 10.423, 19.771], [4.534, 10.61, 17.21], [0.281, 5.55, 17.614], [10.141, 4.877, 12.762], [8.344, 8.719, 13.77]]}, "run_times": ["melt and quench of 2 cells with the learned potential PET-MAD, 64 runs (164 atoms): 2,063 to 4,478 s each on 4 vCPUs (AMD EPYC, Intel Xeon).", "r²SCAN relaxation, 128 runs (164 atoms): 134 to 1,118 s each on 16 vCPUs (AMD EPYC, Intel Xeon).", "HSE06 single point, 4 runs (164 atoms): 460 to 933 s each on 16 vCPUs (AMD EPYC, Intel Xeon)."]}